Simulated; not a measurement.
{"step": "SiClI3* → SiI3* + Cl*", "face": "NiSi₂(111)", "about": "Part of a network of reactions for the thermal atomic layer deposition of NiSi2 on itself. The slab was cut from the crystal at rev-vdW-DF2's lattice (a = 5.437 Å), and is 10.9 Å thick, with its lowest 50% of atoms held and Si outermost. In rev-vdW-DF2 it had the lowest surface energy of 18 endings of 9 low-index faces that aren't polar, each in its smallest cell, at chemical potentials midway between those of the film's equilibria with its two neighbouring solids. In rev-vdW-DF2's tests of this slab with Cl, CO and an adatom, a finer k-mesh than the energies' moved an energy of adsorption by up to 0.02 eV (2.5%), a wider cell (where the site was the same) by 0.009 eV (1.1%), and more held layers by 0.01 eV (1.2%), where the percentages are of those energies' mean size.", "method": "Plane-wave PAW DFT in our DFT code. rev-vdW-DF2 made the structures and vibrations, from starts that learned potentials proposed, and r²SCAN+rVV10, optB88-vdW and RPBE are single points on those structures. optB88-vdW is close kin to rev-vdW-DF2, so their agreement shows little, and RPBE has no dispersion, so it binds large fragments too weakly. A star marks what is adsorbed. Each fragment is alone in its cell on a clean face, where a film that grows is crowded and rough. Energies are electronic, with no zero-point energy unless they say so. The slab is Ni36Si72, with its lowest 54 atoms held, in a cell of 1.15 nm² by 30 Å, with a dipole correction. Its k-mesh is 2×2 shifted for structures and 3×3 shifted for energies, which are extrapolated from a Gaussian smearing of 0.2 eV. Each energy had a search for lower electronic states. rev-vdW-DF2's also tested for a magnet, and the other methods have spin only where it found one. Wavenumbers are with the slab held still, so by the reduced mass the stretch of a bond to one of its atoms is too low, by up to about half where that atom is much the lighter. Reactants and products are each at their lowest found, and apart, from runs that aren't among those timed here. For a metal complex that any cycle doses, a whole silane, H2, O2, O3 and N2O, that is only among the forms in which it lands from the gas. Free molecules and solids were relaxed in rev-vdW-DF2 too, in cells and meshes of their own, and each method has one cutoff for them and the slab. Atoms count as bonded within 1.22 times the sum of their covalent radii plus 0.1 Å, and hollows of different stacking aren't told apart.", "search": "The learned potential PET-MAD began 36 scans and 80 guesses with the bonds half made, and refined the lowest, which it also tried at 24 other places. Another learned potential climbed from 32 copies of the lowest tops. DFT tried 3 of the lowest paths, and a lower one may exist. Moves between sites and conformers are taken to be faster than the step. One calculator jumped between all these structures, which is the likely cause of any warning on its trajectory's energy.", "known_errors": ["Against 15 barriers of small molecules on Ru, Rh, Ir and NiAl, derived from measurements (three are those of functionals that match molecular beams, one of them RPBE), the mean absolute error was 0.41 eV (46% of the mean size) in rev-vdW-DF2, 0.50 (55%) in r²SCAN+rVV10, 0.35 (39%) in optB88-vdW and 0.16 (18%) in RPBE. On average rev-vdW-DF2 put the 7 from the gas 0.56 eV (77%) too low, the 5 splittings on the surface 0.29 eV (31%) too low and the 3 recombinations 0.28 eV (22%) too high. In rev-vdW-DF2, 29 differences between them of over 0.2 eV (0.87 on average) were 58% off, and 86% had the right sign. So rev-vdW-DF2 missed our pass mark (0.2 eV and 25%, with differences under 50% off and 85% right in sign). RPBE met it. Trends between faces are barely tested. No measured case had a halogen, a precursor or a large ligand, or was on Mo or a silicide.", "A random 162 steps were searched again on PET-MAD alone, about three times as hard and from another seed. In rev-vdW-DF2 its top was over 0.1 eV lower (about 14% of a typical barrier) in 24, and that much higher in 11. Only 10 of the lower ones were converged saddles that lead to the products, and those were at most 0.5 eV lower.", "As a test of the program alone, VASP made r²SCAN+rVV10 single points on the same structures for 1099 steps of smaller fragments without spin. Its barriers differed from our DFT code's by a mean 0.004 eV (0.6% of their mean size), and by at most 0.03."], "outcome": "The top is a saddle that was converged on DFT's forces, with a negative curvature along its mode. DFT relaxations from its two sides gave the structures before and after it. Those could stop at 0.05 eV/Å, so either may be a shelf and no true minimum.", "top_above_the_reactants_eV": {"rev-vdW-DF2": 0.72, "r²SCAN+rVV10": 0.98, "optB88-vdW": 0.71, "RPBE": 0.71, "range": "0.27 eV, 35% of their mean size (0.27 eV without RPBE)"}, "top_above_the_free_molecule_eV": {"rev-vdW-DF2": 0.01, "r²SCAN+rVV10": 0.28, "optB88-vdW": -0.14, "RPBE": 1.05, "range": "1.19 eV, 322% of their mean size (0.42 eV without RPBE)", "signs": "differ"}, "reaction_energy_eV": {"rev-vdW-DF2": -1.23, "r²SCAN+rVV10": -1.34, "optB88-vdW": -1.23, "RPBE": -1.08, "range": "0.26 eV, 21% of their mean size (0.11 eV without RPBE)", "signs": "agree"}, "rates": {"about": "By transition-state theory, at kT/h over the highest in free energy of the top and the two sides, with no tunnelling, diffusion or count of equivalent paths. Where two fragments meet, a constant is per site, and is to be multiplied by both coverages. The adsorbate's atoms vibrate harmonically on a rigid slab, with imaginary modes and those under 50 cm⁻¹ raised to that, which understates the entropy of what is loosely bound.", "°C": [200, 300, 400], "forward": {"rev-vdW-DF2_zero_point_change_to_the_top_eV": -0.04, "rev-vdW-DF2_prefactor_over_the_top_at_300_°C_per_s": "1.5e+13", "log10_rate_constant_per_s": {"rev-vdW-DF2": [5.9, 7.2, 8.1], "r²SCAN+rVV10": [3.1, 4.9, 6.2], "optB88-vdW": [6.0, 7.3, 8.2], "RPBE": [6.0, 7.3, 8.2], "range": [2.9, 2.4, 2.0], "range_without_RPBE": [2.9, 2.4, 2.0]}}, "backward": {"rev-vdW-DF2_zero_point_change_to_the_top_eV": -0.03, "rev-vdW-DF2_prefactor_over_the_top_at_300_°C_per_s": "8.1e+12", "log10_rate_constant_per_s": {"rev-vdW-DF2": [-7.6, -4.0, -1.4], "r²SCAN+rVV10": [-11.6, -7.3, -4.2], "optB88-vdW": [-7.5, -3.9, -1.4], "RPBE": [-5.8, -2.5, -0.2], "range": [5.8, 4.8, 4.0], "range_without_RPBE": [4.1, 3.4, 2.8]}}, "from_the_gas": {"about": "Of an ideal gas that is trapped at every collision, and then either leaves or takes this step, on 15 sites a nm².", "collisions_per_site_and_s_at_10_Pa": [3800.0, 3500.0, 3200.0], "log10_chance_per_collision": {"rev-vdW-DF2": [-4.6, -4.4, -4.3], "r²SCAN+rVV10": [-7.5, -6.8, -6.3], "optB88-vdW": [-3.1, -3.1, -3.1], "RPBE": [-15.7, -13.6, -12.1], "range": [12.6, 10.5, 9.0], "range_without_RPBE": [4.4, 3.7, 3.2]}}}, "in_rev-vdW-DF2": {"apart": {"SiClI3*": "no bond to the slab", "Cl*": "Cl to 1 Si", "SiI3*": "Si to 1 Si"}, "along_the_path": {"before": {"eV_against_the_top_on_the_structures_mesh": -0.63, "parting_Cl1–Si2_Å": 2.06, "bonded": "no bond to the slab"}, "top": {"eV_against_the_top_on_the_structures_mesh": 0.0, "parting_Cl1–Si2_Å": 2.5, "bonded": "Cl to 1 Si"}, "after": {"eV_against_the_top_on_the_structures_mesh": -0.83, "parting_Cl1–Si2_Å": 3.39, "bonded": "Cl to 1 Si; I to 1 Si (×2)"}}, "at_the_top": {"bonds_to_the_slab_Å": {"Cl1–Si(s)": [2.32]}, "own_bonds_Å": {"Cl1–Si2": 2.5, "Si2–I3": 2.56, "Si2–I4": 2.55, "Si2–I5": 2.51}, "bader_charge_e": -0.55, "bader_charges_e": {"Cl1": -0.62, "Si2": 1.1, "I3": -0.33, "I4": -0.35, "I5": -0.35}, "work_function_eV": {"clean": 4.74, "with_it": 5.09}, "largest_move_of_a_slab_atom_Å": 0.06, "wavenumbers_cm-1": "143i 8 12 13 23 25 36 51 65 88 99 136 239 304 342", "structure_Å": "Cl1 0.00 0.00 2.31; Si2 -1.30 1.47 3.85; I3 -0.52 3.77 3.05; I4 -3.71 1.34 3.03; I5 -1.22 1.38 6.36; Si(s) 0.45 -0.35 0.06"}}, "notes": ["SiClI3* is taken as it lands from the gas, with no full bond from its Si to the slab. A form with one may be much lower, and may be the one in which it lands on another face.", "In RPBE the reactant lies above the free molecule at this structure, so that method's rates here mean little."], "run_times": ["a search for a fragment's poses with the learned potential PET-MAD (113 atoms): 556 s on 16 vCPUs (Intel Xeon).", "a search for a step's saddles with the learned potential PET-MAD (113 atoms): 5,622 s on 16 vCPUs (Intel Xeon).", "rev-vdW-DF2 search for a saddle and its ends in our DFT code, with the learned potential PET-MAD choosing the steps, 3 runs (113 atoms): 1,100 to 7,886 s each on 16 vCPUs (AMD EPYC, Intel Xeon).", "rev-vdW-DF2 relaxation of a slab in our DFT code (108 atoms): 33 s on 16 vCPUs (AMD EPYC).", "rev-vdW-DF2 single point on a slab in our DFT code, with a search for lower electronic states, 3 runs (108 to 113 atoms): 26 to 398 s each on 16 vCPUs (AMD EPYC).", "r²SCAN+rVV10 single point on a slab in our DFT code, with a search for lower electronic states, 2 runs (108 to 113 atoms): 154 to 218 s each on 16 vCPUs (AMD EPYC).", "optB88-vdW single point on a slab in our DFT code, with a search for lower electronic states, 2 runs (108 to 113 atoms): 47 to 62 s each on 16 vCPUs (AMD EPYC).", "RPBE single point on a slab in our DFT code, with a search for lower electronic states, 2 runs (108 to 113 atoms): 34 to 71 s each on 16 vCPUs (AMD EPYC).", "searches for saddles and their ends with a learned potential, and not DFT (113 atoms): 26 s on one shared H100.", "rev-vdW-DF2 relaxation of a held top in our DFT code, with the learned potential PET-MAD choosing the steps (113 atoms): 204 s on 16 vCPUs (AMD EPYC).", "rev-vdW-DF2 force constants of an adsorbate by finite differences in our DFT code (113 atoms): 1,130 s on 16 vCPUs (Intel Xeon)."]}